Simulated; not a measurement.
{"formula": "Na2ZrSe3", "space_group": "C2/m", "property": "Seebeck coefficient against doping and temperature", "of": {"carriers": "electrons"}, "method": {"name": "Boltzmann equation at a constant relaxation time, on r²SCAN's bands with spin–orbit coupling", "program": "The DFT code and BoltzTraP2 26.3.1", "known_error": "In our only tests with gaps over 1 eV in r²SCAN, on three oxides and TiCoSb, whose gaps reach 2.2 eV, it fell short of all 14 measured coefficients, typically by a third."}, "notes": ["BoltzTraP2 interpolated the bands from 252 k-points that symmetry leaves distinct, and misses further points near the edges by about 2 meV.", "Each mass is that of one parabolic band with as many electrons and the same conductivity or Seebeck coefficient.", "The values without an axis are for grains of all orientations side by side. In so low a symmetry the axes are the conductivity's principal ones, which are found anew at each doping and temperature.", "While one sign of carrier conducts, the coefficient depends on how the relaxation time changes with energy, and not on its length. The second set of values has scattering in proportion to the density of states, which in doped crystals missed measurements by more, nearly always falling short, and sometimes had the wrong sign.", "The highest power factor is sought among the dopings of 10¹⁷ to 10²¹ per cm³ that give the coefficient the carriers' own sign, and leave the Fermi level within 0.5 eV of the gap.", "Doping only moves the Fermi level in the static crystal's bands, which is crude at 10²¹ per cm³. Phonon drag and polarons are left out, and whether the crystal can be so doped or so heated isn't calculated.", "The remaining notes are on the crystal's structure and ground state.", "The gap in r²SCAN is typically 20 to 30% too narrow, by our tests."], "caution": "Some of these results are doubtful; see the notes after them.", "values": {"net_doping_per_cm3": [1e+18, 1e+19, 1e+20, 1e+21], "seebeck_coefficient_microvolt_per_K": {"300 K": [-525, -335, -189, -79], "600 K": [-687, -490, -300, -137], "900 K": [-750, -552, -356, -171]}, "seebeck_coefficient_with_scattering_by_density_of_states_microvolt_per_K": {"300 K": [-407, -215, -52, 1], "600 K": [-547, -350, -163, -33], "900 K": [-631, -434, -240, -76]}, "seebeck_coefficient_by_axis_microvolt_per_K": {"best conducting": {"300 K": [-525, -335, -192, -71], "600 K": [-688, -491, -301, -135], "900 K": [-752, -554, -358, -172]}, "second": {"300 K": [-502, -311, -169, -103], "600 K": [-691, -494, -308, -157], "900 K": [-762, -564, -368, -184]}, "third": {"300 K": [-562, -371, -207, -65], "600 K": [-682, -484, -291, -114], "900 K": [-732, -534, -337, -147]}}, "conductivity_over_relaxation_time_1e18_per_ohm_m_s": {"300 K": [0.034, 0.33, 3.0, 20], "600 K": [0.021, 0.21, 2.0, 16], "900 K": [0.015, 0.15, 1.5, 12]}, "conductivity_over_relaxation_time_by_axis_1e18_per_ohm_m_s": {"best conducting": {"300 K": [0.046, 0.45, 4.1, 28], "600 K": [0.029, 0.29, 2.8, 21], "900 K": [0.02, 0.2, 2.0, 17]}, "second": {"300 K": [0.034, 0.33, 2.6, 16], "600 K": [0.02, 0.19, 1.8, 15], "900 K": [0.014, 0.14, 1.4, 12]}, "third": {"300 K": [0.022, 0.22, 2.2, 14], "600 K": [0.016, 0.16, 1.5, 11], "900 K": [0.01, 0.1, 1.0, 7.8]}}, "undoped_seebeck_coefficient_microvolt_per_K": {"900 K": 194}, "undoped_seebeck_coefficient_with_scattering_by_density_of_states_microvolt_per_K": {"900 K": 475}, "undoped_seebeck_coefficient_by_axis_microvolt_per_K": {"best conducting": {"900 K": 228}, "second": {"900 K": 296}, "third": {"900 K": -128}}, "undoped_conductivity_over_relaxation_time_1e18_per_ohm_m_s": {"900 K": 0.00043}, "undoped_conductivity_over_relaxation_time_by_axis_1e18_per_ohm_m_s": {"best conducting": {"900 K": 0.00061}, "second": {"900 K": 0.00047}, "third": {"900 K": 0.00021}}, "undoped_carriers_of_each_sign_per_cm3": {"900 K": 1.1e+16}, "fermi_level_above_the_conduction_band_bottom_eV": {"300 K": [-0.08, -0.02, 0.06, 0.16], "600 K": [-0.26, -0.14, -0.02, 0.13], "900 K": [-0.47, -0.29, -0.11, 0.08]}, "conductivity_mass_in_electron_masses": {"300 K": [0.83, 0.85, 0.95, 1.4], "600 K": [1.3, 1.3, 1.4, 1.8], "900 K": [1.9, 1.9, 1.9, 2.3]}, "seebeck_mass_in_electron_masses": {"300 K": [1.3, 1.3, 1.9, 2.7], "600 K": [2.2, 2.3, 2.4, 2.7], "900 K": [2.4, 2.4, 2.5, 2.5]}, "highest_power_factor_over_relaxation_time_1e10_W_per_m_K2_s": {"300 K": 14, "600 K": 30, "900 K": 36}, "doping_at_that_power_factor_per_cm3": {"300 K": 4e+20, "600 K": 7e+20, "900 K": 9e+20}, "seebeck_coefficient_at_that_power_factor_microvolt_per_K": {"300 K": -121, "600 K": -162, "900 K": -183}, "gap_of_these_bands_eV": 1.58}, "structure": {"cell": {"a": 6.955, "b": 12.061, "c": 7.247, "beta": 108.88}, "sites": [["Na", "2a", 0, 0, 0], ["Na", "2d", 0, 0.5, 0.5], ["Na", "4g", 0, 0.3425, 0], ["Zr", "4h", 0, 0.1686, 0.5], ["Se", "4i", 0.2157, 0, 0.7238], ["Se", "8j", 0.244, 0.1801, 0.2747]], "relaxed_in": "r²SCAN", "starting_structure": "a measured one from the Crystallography Open Database"}, "ground_state": {"method": "r²SCAN", "program": "dft", "energy_above_hull_meV_per_atom": 0, "magnetic_order": "none"}, "notes_on_the_results": {"notes": ["The bands have a gap of 1.58 eV, against a gap of 1.69 eV without spin–orbit coupling.", "Within 0.3 eV of their bottom, the conduction bands have minima at the zone-boundary point k = (0, 1, 0) (one valley), at a point near k = (0.53, 0, −0.33) (2 valleys, 0.09 eV higher), at a point near k = (0.24, 0.82, 0.2) (2 valleys, 0.17 eV higher), at a point near k = (0.61, 0.22, −0.23) (4 valleys, 0.22 eV higher) and further off at other points. Here k is in the reciprocal axes of the conventional cell. Valleys with a barrier of under 15 meV between them count as one.", "The undoped values hang on the gap, and the coefficient above all on the assumption that electrons and holes have the same relaxation time. At 900 K they hold only for a perfect crystal, since a real one's defects can outnumber so few carriers. At 900 K the coefficient can be tens of μV/K off, since the sums count no state over 18 kT from the Fermi level. At 300 and 600 K the gap is too wide for the sums to give them."]}, "run_times": {"this_property": ["r²SCAN+SOC single point with band energies, 3 runs (12 atoms, 36 k-points): from 22 s (bands at 50 k-points) to 67 s (bands at 196 k-points) on 16 vCPUs (AMD EPYC), summing to 1.9 min.", "BoltzTraP2, band interpolation and Boltzmann transport (12 atoms, 12 bands, 252 irreducible k-points): 5 s on 4 vCPUs (AMD EPYC).", "BoltzTraP2, band interpolation and search for valleys (12 atoms, 12 bands, 252 irreducible k-points): 3 s on 4 vCPUs (AMD EPYC).", "Together these used 30 vCPU-minutes."]}}